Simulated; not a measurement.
{"series": "Guests making the same hops into vacancies of amorphous W₂C, in which only the guest changes", "guest": "Re", "host": "amorphous W₂C", "what": "One Re atom on a site of W, hopping into a vacancy of that site's element beside it. A real glass needn't diffuse by vacancies, which can close up, above all when it's warm.", "method": "Plane-wave PAW DFT in our DFT code, in neutral cells at the host's own lattice, with a Gaussian smearing of 0.1 eV and no vibrational terms. r²SCAN relaxed the atoms to about 0.025 eV/Å, and ran climbing-image elastic bands to 0.06, at the one k-point (¼, ¼, ¼) and without the program's default test that a top has only one unstable direction. Its energies are single points with a search for lower electronic states, on a shifted 2×2×2 mesh, with a smooth cutoff centred on 510 eV, and are extrapolated to no smearing. PBEsol and RPBE have the same structures, scaled to the host's volume in that functional, with no relaxation or search of their own, so a very low barrier can come out negative. They start from r²SCAN's state, or for a foreign guest from V to Ni afresh, with a moment on it.", "search": "The learned potential PET-MAD-S 1.6 tried 24 random vacancies, each with up to three of its nearest like atoms. 24 stayed open at both ends of a hop with a barrier, and each took its easiest such hop. r²SCAN ran 12 of them for the host's own atom, and these are among those that it confirmed. So they aren't a fair sample of all its sites, and probably favour that atom over a guest. A guest starts from that atom's band. The potential also relaxed three bowed paths for it, and r²SCAN ran the lowest that went another way, if that was about as low. Other neighbours' hops, and the vacancy's way back round the guest, weren't tried.", "definitions": "The substitution energy is that of exchanging a host atom for the guest, with both elements as reservoirs. It and the binding count from any lower state to which the host relaxed once its atom was put back (host_settled_by_eV). A vacancy's formation energy is against its own element too. The binding is positive where the guest makes the vacancy cheaper to form. The barrier is the path's top over its start. The activation over the host's own atom is the guest's barrier, less that atom's on the same hop and less the binding. An element's reference is its crystal, relaxed in each functional: hexagonal close-packed Re; body-centred cubic W. A rate is (kT/h) exp(−barrier/kT), with that prefactor assumed, for a guest that is already at the start. It ignores the hop back, and so is no rate of diffusion. Neighbours lie within 0.45 Å of the sum of the two covalent radii. Charges and volumes are Bader's, and are null where the program warned of unstable basins at or beside the guest, and for Be, whose charges proved erratic. Moments are Hirshfeld's, and in a host that is otherwise no magnet a small one on the cell alone may be an artefact. atoms_near lists those within 3.6 Å of the guest, by their x, y and z from it in Å. band is at the one k-point, and gives each image's distance of the guest from its start in Å, and its energy in eV. Of the other bands, an unfinished one was usually stopped as too high, so its top is no saddle, and one to no well ends under 0.05 eV below its top. band's_warnings are the program's own codes. estimated_change_at_a_relaxed_volume_eV comes from the pressures and the bulk modulus, and isn't included in any value.", "lab_check": "This sort of host hasn't been checked. In metallic glasses, changes between guests in the main method's mean activation over the host's own atom missed those in measured activation energies of diffusion by 105% of their size.", "known_errors": "Sites differ, and one guest's barriers in one host scatter by a median 60% of their mean. A missed path leaves a barrier too high. Twice as many bowed paths from another seed moved 48 barriers by a mean of 0.000 eV (0.0% of their mean size). Going from the one k-point to the mesh moved 1309 barriers of voids and vacancies by a mean of 0.05 eV (5% of their mean size), and a 3×3×3 mesh then moved 16 voids' barriers by a mean of 0.02 eV (1% of their mean size). VASP's r²SCAN, on the same structures, differed from 23 barriers by a mean of 0.005 eV (0.5% of their mean size). The test of a top's order left 13 voids' barriers unchanged, 12 of them in metallic glasses. Three more, in trial cells of nitrides, gave no comparison, as the repeat found a lower start. No larger cell was tried.", "the_host": {"cells": "3 periodic cells with no surface, chosen from four or five for a low energy and no strong Bragg peak, though so small a cell can be partly ordered or demixed. Learned potentials quenched them from the melt (NEP89, under 1 GPa, at about 200 and 800 K/ps). The learned PET-MAD-S 1.6 annealed each briefly and kept whichever of 510 or more local disturbances, swaps of unlike atoms among them, lowered it, and r²SCAN relaxed it to about zero stress. Such a glass can still settle further, and a deposited film can be more porous, less pure or crystalline.", "atoms_in_a_cell": {"C": 36, "W": 72}, "in_r²SCAN_without_spin": {"density_g_cm3": 16.52, "one_cell's_rough_bulk_modulus_GPa": 310, "states_at_the_Fermi_level_per_eV_and_atom": 0.44, "mean_Bader_charges_e": {"C": -1.6, "W": 0.8}}}, "over_the_hops": {"on_W_sites": {"substitution_energy_eV": {"count": 4, "mean": {"r²SCAN": 0.24, "PBEsol": 0.29, "RPBE": 0.25}, "r²SCAN's_range": [-0.19, 0.46], "r²SCAN's_standard_error": 0.15, "methods'_agreement_beyond_0.05_eV": {"on_each_member's_sign": {"agree": 4, "disagree": 0}, "on_each_pair's_order": {"agree": 5, "disagree": 0, "too_close_to_tell": 1}}}, "binding_to_the_vacancy_eV": {"count": 4, "mean": {"r²SCAN": -0.11, "PBEsol": -0.12, "RPBE": -0.11}, "r²SCAN's_range": [-0.53, 0.06], "r²SCAN's_standard_error": 0.14, "methods'_agreement_beyond_0.05_eV": {"on_each_member's_sign": {"agree": 2, "disagree": 0, "too_close_to_tell": 2}, "on_each_pair's_order": {"agree": 4, "disagree": 0, "too_close_to_tell": 2}}}, "barrier_eV": {"count": 4, "mean": {"r²SCAN": 0.9, "PBEsol": 0.86, "RPBE": 0.85}, "r²SCAN's_range": [0.54, 1.31], "r²SCAN's_standard_error": 0.19, "methods'_agreement_beyond_0.05_eV": {"on_each_member's_sign": {"agree": 4, "disagree": 0}, "on_each_pair's_order": {"agree": 5, "disagree": 0, "too_close_to_tell": 1}}}, "activation_over_the_host's_own_atom_eV": {"count": 4, "mean": {"r²SCAN": 0.17, "PBEsol": 0.2, "RPBE": 0.15}, "r²SCAN's_range": [-0.15, 0.71], "r²SCAN's_standard_error": 0.2, "methods'_agreement_beyond_0.05_eV": {"on_each_member's_sign": {"agree": 4, "disagree": 0}, "on_each_pair's_order": {"agree": 5, "disagree": 0, "too_close_to_tell": 1}}}}}, "hops": [{"hop": 1, "cell": 2, "between_sites_of": "W", "barrier_eV": {"r²SCAN": 1.14, "PBEsol": 1.08, "RPBE": 1.06}, "end_over_start_eV": {"r²SCAN": -0.51, "PBEsol": -0.5, "RPBE": -0.51}, "substitution_energy_eV": {"r²SCAN": 0.46, "PBEsol": 0.5, "RPBE": 0.48}, "binding_to_the_vacancy_eV": {"r²SCAN": -0.03, "PBEsol": -0.05, "RPBE": -0.03}, "activation_over_the_host's_own_atom_eV": {"r²SCAN": -0.15, "PBEsol": -0.12, "RPBE": -0.16}, "barrier_of_the_host's_own_atom_eV": {"r²SCAN": 1.32, "PBEsol": 1.24, "RPBE": 1.26}, "vacancy's_formation_energy_with_no_guest_eV": {"r²SCAN": 1.78, "PBEsol": 2.27, "RPBE": 1.76}, "log10_of_the_hop's_rate_per_s": {"100 °C": {"r²SCAN": -2.5, "PBEsol": -1.7, "RPBE": -1.4, "spread": 1.1}, "400 °C": {"r²SCAN": 4.6, "PBEsol": 5.1, "RPBE": 5.2, "spread": 0.6}}, "in_r²SCAN": {"with_no_vacancy": {"distance_from_the_site_Å": 0.1, "neighbours": {"C": {"count": 4, "shortest_Å": 2.07, "mean_Å": 2.15}, "W": {"count": 11, "shortest_Å": 2.82, "mean_Å": 3.03}}, "charge_e": 0.67, "volume_Å³": 14.9, "moment_μB": 0.0}, "at_the_start": {"neighbours": {"C": {"count": 4, "shortest_Å": 2.06, "mean_Å": 2.14}, "W": {"count": 10, "shortest_Å": 2.75, "mean_Å": 3.02}}, "charge_e": 0.77, "volume_Å³": 15.5, "moment_μB": 0.0, "atoms_near": "C -0.85 -1.47 1.16; C 0.15 -0.12 -2.12; C -0.83 1.95 0.22; C 2.04 -0.97 -0.14; W -0.52 1.87 -1.94; W 2.09 0.90 -1.59; W 1.01 -2.42 1.25; W 1.10 2.70 0.43; W -2.14 -0.72 -1.94; W 1.28 -2.03 -1.76; W -2.78 1.32 -0.36; W -2.82 -0.94 0.98; W -1.16 -3.05 -0.31; W 3.23 0.51 0.89; C -0.77 -2.57 -2.23"}, "at_the_top": {"neighbours": {"C": {"count": 3, "shortest_Å": 2.02, "mean_Å": 2.27}, "W": {"count": 10, "shortest_Å": 2.72, "mean_Å": 3.09}}, "charge_e": 0.55, "volume_Å³": 17.2, "moment_μB": 0.7, "cell's_moment_μB": 0.7, "moment's_size_in_each_method_μB": {"r²SCAN": 0.7, "PBEsol": 0.0, "RPBE": 0.3}, "atoms_near": "C -0.91 -1.78 -0.31; C -0.97 1.64 -0.84; C 1.92 -1.41 -1.29; W 1.04 2.40 -0.74; W 0.67 -0.81 2.68; W 1.75 1.53 1.77; W 0.89 -2.81 0.08; C -0.18 1.35 2.72; W -1.31 -2.15 1.78; W 3.10 0.12 -0.25; W 1.78 0.36 -2.64; C 2.66 -0.32 1.79; W -2.97 -1.38 -0.31; W -0.62 1.36 -2.96; W -2.90 0.93 -1.58; C -0.02 -0.58 -3.49"}, "moving_most_across_the_top": "the guest", "at_the_end": {"neighbours": {"C": {"count": 3, "shortest_Å": 2.08, "mean_Å": 2.1}, "W": {"count": 12, "shortest_Å": 2.91, "mean_Å": 3.11}}, "charge_e": 0.52, "volume_Å³": 16.7, "moment_μB": 0.0}, "jump_Å": 3.0, "neighbours_left_behind": 10, "other_atoms_that_moved_over_1_Å": [], "band": [[0.0, 0.0], [0.3, 0.3], [0.8, 0.68], [1.3, 1.16], [1.7, 0.64], [1.8, 0.31], [1.8, 0.27], [2.3, 0.27], [2.4, -0.02], [2.6, -0.29], [3.0, -0.61]], "moved_with_spin": false, "rise_in_the_cell's_pressure_from_start_to_top_GPa": -0.55, "estimated_change_at_a_relaxed_volume_eV": {"barrier": -0.02}}}, {"hop": 2, "cell": 2, "between_sites_of": "W", "barrier_eV": {"r²SCAN": 1.31, "PBEsol": 1.23, "RPBE": 1.22}, "end_over_start_eV": {"r²SCAN": 0.27, "PBEsol": 0.29, "RPBE": 0.26}, "substitution_energy_eV": {"r²SCAN": 0.28, "PBEsol": 0.32, "RPBE": 0.26}, "binding_to_the_vacancy_eV": {"r²SCAN": 0.04, "PBEsol": 0.04, "RPBE": 0.0}, "activation_over_the_host's_own_atom_eV": {"r²SCAN": 0.25, "PBEsol": 0.25, "RPBE": 0.26}, "barrier_of_the_host's_own_atom_eV": {"r²SCAN": 1.02, "PBEsol": 0.95, "RPBE": 0.97}, "vacancy's_formation_energy_with_no_guest_eV": {"r²SCAN": -0.14, "PBEsol": 0.26, "RPBE": -0.09}, "log10_of_the_hop's_rate_per_s": {"100 °C": {"r²SCAN": -4.9, "PBEsol": -3.8, "RPBE": -3.6, "spread": 1.3}, "400 °C": {"r²SCAN": 3.3, "PBEsol": 3.9, "RPBE": 4.0, "spread": 0.7}}, "in_r²SCAN": {"with_no_vacancy": {"distance_from_the_site_Å": 0.2, "neighbours": {"C": {"count": 4, "shortest_Å": 2.25, "mean_Å": 2.44}, "W": {"count": 10, "shortest_Å": 2.62, "mean_Å": 2.8}}, "charge_e": -0.06, "volume_Å³": 15.1, "moment_μB": 0.0}, "at_the_start": {"neighbours": {"C": {"count": 4, "shortest_Å": 2.22, "mean_Å": 2.3}, "W": {"count": 9, "shortest_Å": 2.59, "mean_Å": 2.86}}, "charge_e": 0.24, "volume_Å³": 15.5, "moment_μB": 0.0, "atoms_near": "C 2.15 0.46 0.31; C -2.01 -0.87 -0.55; C 0.77 -1.05 -1.95; C -0.24 -1.78 1.54; W 1.16 -0.28 2.30; W 1.73 0.89 -1.79; W -1.11 -0.07 -2.49; W -2.61 1.11 -0.34; W -2.23 -0.89 1.62; W -0.98 -2.74 -0.19; W -0.45 2.74 -0.96; W -1.03 1.95 1.98; W 1.79 2.59 0.72"}, "at_the_top": {"neighbours": {"C": {"count": 4, "shortest_Å": 2.03, "mean_Å": 2.24}, "W": {"count": 11, "shortest_Å": 2.61, "mean_Å": 3.09}}, "charge_e": 0.62, "volume_Å³": 15.3, "moment_μB": 0.0, "atoms_near": "C -0.02 0.35 -2.00; C -2.07 0.58 0.00; C 1.24 1.78 0.56; C -0.87 -0.54 2.32; W -1.78 -1.89 0.23; W 0.15 1.27 2.49; W 0.86 2.26 -1.53; W 0.52 -2.13 1.86; W 1.85 -0.61 -2.27; W -1.97 1.19 -2.06; W 0.99 -2.82 -1.03; W -0.97 -1.54 -2.65; W -2.70 0.51 1.92; W 3.21 1.19 -0.52; W 3.19 -1.48 0.28"}, "moving_most_across_the_top": "the guest", "at_the_end": {"neighbours": {"C": {"count": 3, "shortest_Å": 2.06, "mean_Å": 2.15}, "W": {"count": 8, "shortest_Å": 2.68, "mean_Å": 2.83}}, "charge_e": 0.22, "volume_Å³": 15.8, "moment_μB": 0.0}, "jump_Å": 2.16, "neighbours_left_behind": 7, "other_atoms_that_moved_over_1_Å": [], "band": [[0.0, 0.0], [0.3, 0.36], [0.8, 1.19], [1.1, 1.3], [1.3, 1.24], [1.6, 1.37], [1.9, 1.04], [2.1, 0.5], [2.2, 0.24]], "moved_with_spin": false, "rise_in_the_cell's_pressure_from_start_to_top_GPa": -0.17, "estimated_change_at_a_relaxed_volume_eV": {"barrier": -0.01}}}, {"hop": 3, "cell": 3, "between_sites_of": "W", "barrier_eV": {"r²SCAN": 0.54, "PBEsol": 0.6, "RPBE": 0.5}, "end_over_start_eV": {"r²SCAN": -1.03, "PBEsol": -0.94, "RPBE": -1.01}, "substitution_energy_eV": {"r²SCAN": -0.19, "PBEsol": -0.1, "RPBE": -0.13}, "binding_to_the_vacancy_eV": {"r²SCAN": -0.53, "PBEsol": -0.54, "RPBE": -0.47}, "activation_over_the_host's_own_atom_eV": {"r²SCAN": 0.71, "PBEsol": 0.8, "RPBE": 0.61}, "barrier_of_the_host's_own_atom_eV": {"r²SCAN": 0.36, "PBEsol": 0.34, "RPBE": 0.36}, "vacancy's_formation_energy_with_no_guest_eV": {"r²SCAN": 1.84, "PBEsol": 2.07, "RPBE": 1.82}, "log10_of_the_hop's_rate_per_s": {"100 °C": {"r²SCAN": 5.6, "PBEsol": 4.8, "RPBE": 6.2, "spread": 1.4}, "400 °C": {"r²SCAN": 9.1, "PBEsol": 8.7, "RPBE": 9.4, "spread": 0.7}}, "in_r²SCAN": {"with_no_vacancy": {"distance_from_the_site_Å": 0.1, "neighbours": {"C": {"count": 2, "shortest_Å": 2.07, "mean_Å": 2.1}, "W": {"count": 10, "shortest_Å": 2.5, "mean_Å": 2.94}}, "charge_e": 0.09, "volume_Å³": 16.6, "moment_μB": 0.0}, "at_the_start": {"neighbours": {"C": {"count": 2, "shortest_Å": 2.0, "mean_Å": 2.05}, "W": {"count": 8, "shortest_Å": 2.68, "mean_Å": 3.03}}, "volume_Å³": 18.2, "moment_μB": 0.0, "atoms_near": "C 1.16 -1.60 0.37; C -0.08 -0.17 -2.08; W -1.53 -1.64 -1.47; W 1.92 -0.33 2.05; C 1.71 1.67 1.60; W 2.51 -1.04 -1.17; W 2.50 1.64 -0.29; W -2.48 -1.11 1.32; W -0.46 -2.83 0.97; W -1.49 1.47 -2.52; C -3.27 -0.81 -0.58; W -0.59 -0.35 3.36; C -2.06 2.64 0.87"}, "at_the_top": {"neighbours": {"C": {"count": 2, "shortest_Å": 2.06, "mean_Å": 2.38}, "W": {"count": 12, "shortest_Å": 2.67, "mean_Å": 3.22}}, "charge_e": 0.23, "volume_Å³": 18.9, "moment_μB": 0.0, "atoms_near": "C 0.30 -0.50 -1.97; W -1.04 -2.05 -1.35; C 1.68 -2.09 0.36; W -1.07 1.18 -2.34; W -2.03 -1.44 1.48; C -1.54 2.30 1.10; C -2.76 -1.12 -0.43; W -2.92 0.92 0.17; W 2.33 -0.74 1.91; W 2.90 1.26 -0.08; C 2.26 1.33 1.90; W 0.05 -3.05 1.18; W 1.31 2.98 -1.04; W 1.62 0.90 -2.96; W 3.09 -1.40 -0.96; W -1.39 3.20 -0.74; W -0.09 -0.71 3.51"}, "moving_most_across_the_top": "the guest", "at_the_end": {"neighbours": {"C": {"count": 2, "shortest_Å": 2.08, "mean_Å": 2.09}, "W": {"count": 10, "shortest_Å": 2.73, "mean_Å": 3.02}}, "charge_e": 0.18, "volume_Å³": 19.8, "moment_μB": 0.0}, "jump_Å": 2.01, "neighbours_left_behind": 7, "other_atoms_that_moved_over_1_Å": [], "band": [[0.0, 0.0], [0.1, 0.03], [0.6], [1.2, 0.03], [1.5, -0.29], [1.8, -0.92], [2.0, -1.16]], "moved_with_spin": false, "rise_in_the_cell's_pressure_from_start_to_top_GPa": 0.3, "estimated_change_at_a_relaxed_volume_eV": {"barrier": 0.02}}}, {"hop": 4, "cell": 3, "between_sites_of": "W", "barrier_eV": {"r²SCAN": 0.6, "PBEsol": 0.55, "RPBE": 0.61}, "end_over_start_eV": {"r²SCAN": -0.53, "PBEsol": -0.31, "RPBE": -0.4}, "substitution_energy_eV": {"PBEsol": 0.44, "RPBE": 0.4}, "binding_to_the_vacancy_eV": {"r²SCAN": 0.06, "PBEsol": 0.06, "RPBE": 0.07}, "activation_over_the_host's_own_atom_eV": {"r²SCAN": -0.12, "PBEsol": -0.11, "RPBE": -0.11}, "barrier_of_the_host's_own_atom_eV": {"r²SCAN": 0.66, "PBEsol": 0.6, "RPBE": 0.65}, "vacancy's_formation_energy_with_no_guest_eV": {"r²SCAN": 0.94, "PBEsol": 1.28, "RPBE": 0.91}, "log10_of_the_hop's_rate_per_s": {"100 °C": {"r²SCAN": 4.8, "PBEsol": 5.5, "RPBE": 4.7, "spread": 0.8}, "400 °C": {"r²SCAN": 8.7, "PBEsol": 9.0, "RPBE": 8.6, "spread": 0.4}}, "in_r²SCAN": {"with_no_vacancy": {"distance_from_the_site_Å": 0.0, "neighbours": {"C": {"count": 3, "shortest_Å": 2.1, "mean_Å": 2.15}, "W": {"count": 12, "shortest_Å": 2.71, "mean_Å": 3.0}}, "charge_e": 0.33, "volume_Å³": 15.1, "moment_μB": 0.0}, "at_the_start": {"neighbours": {"C": {"count": 3, "shortest_Å": 2.03, "mean_Å": 2.09}, "W": {"count": 11, "shortest_Å": 2.68, "mean_Å": 3.02}}, "charge_e": 0.53, "volume_Å³": 15.6, "moment_μB": 0.0, "atoms_near": "C 1.96 -0.47 0.22; C -1.31 -0.84 1.37; C 0.32 1.87 -1.03; W -1.08 -2.45 -0.19; W -0.19 2.68 0.83; W 2.32 1.65 -0.15; W 1.80 0.12 2.25; W 1.47 -2.45 0.64; W 0.64 0.78 -2.76; W -1.97 -0.61 -2.11; W -0.85 0.53 2.90; W 2.62 -1.22 -1.64; W -0.11 -2.11 2.66; W -1.60 2.25 -2.06; C -3.06 0.92 -1.33; C 2.68 0.75 -2.28"}, "at_the_top": {"neighbours": {"C": {"count": 4, "shortest_Å": 2.1, "mean_Å": 2.24}, "W": {"count": 8, "shortest_Å": 2.59, "mean_Å": 2.92}}, "charge_e": 0.54, "volume_Å³": 15.5, "moment_μB": 0.0, "atoms_near": "C -0.59 -1.34 1.50; C 1.92 -0.89 0.14; C 1.04 1.58 -1.06; C -2.25 0.48 -1.14; W 0.48 2.36 0.93; W -0.38 -2.76 -0.10; W -1.37 -1.11 -2.19; W -0.88 1.86 -1.95; W 1.30 0.27 -2.68; W -0.18 0.05 3.01; W 2.88 1.07 -0.11; W 2.44 -0.39 2.18; W -3.43 -1.01 -0.30"}, "moving_most_across_the_top": "the guest", "at_the_end": {"neighbours": {"C": {"count": 2, "shortest_Å": 2.0, "mean_Å": 2.03}, "W": {"count": 10, "shortest_Å": 2.49, "mean_Å": 3.04}}, "charge_e": 0.26, "volume_Å³": 17.2, "moment_μB": 0.0}, "jump_Å": 2.46, "neighbours_left_behind": 8, "other_atoms_that_moved_over_1_Å": [], "band": [[0.0, 0.0], [0.4, 0.36], [0.8, 0.57], [1.2, 0.51], [1.4, -0.13], [2.0, -0.31], [2.5, -0.48]], "moved_with_spin": false, "rise_in_the_cell's_pressure_from_start_to_top_GPa": -0.62, "estimated_change_at_a_relaxed_volume_eV": {"barrier": -0.03}}}], "run_times": ["r²SCAN relaxations and elastic bands in our DFT code, for a hop into a vacancy, 4 runs (107 atoms): 27 to 54 s each on one H200.", "searches for lower electronic states, and single points in r²SCAN, PBEsol and RPBE, in our DFT code, 7 runs (107 to 108 atoms): 27 to 97 s each on one H200.", "a search for paths on the learned potential PET-MAD-S 1.6, 4 runs (107 atoms): 752 to 912 s each on 4 vCPUs (AMD EPYC).", "r²SCAN relaxations and elastic bands in our DFT code, for a hop into a vacancy, 4 runs (107 atoms): 28 to 45 s each on one H100.", "searches for lower electronic states, and single points in r²SCAN, PBEsol and RPBE, in our DFT code, 8 runs (107 to 108 atoms): 29 to 89 s each on one H100.", "r²SCAN relaxations in our DFT code, of a guest on the host's site, 4 runs (108 atoms): 120 to 139 s each on 8 vCPUs (AMD EPYC 9755).", "r²SCAN relaxation of an element's crystal in our DFT code, 2 runs (1 to 2 atoms): 9 to 13 s each on 8 vCPUs (AMD EPYC).", "PBEsol relaxation of an element's crystal in our DFT code, 2 runs (1 to 2 atoms): 7 to 9 s each on 8 vCPUs (AMD EPYC).", "RPBE relaxation of an element's crystal in our DFT code, 2 runs (1 to 2 atoms): 8 to 10 s each on 8 vCPUs (AMD EPYC)."]}